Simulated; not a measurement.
{"formula": "Ga2AsP", "space_group": "I-42d", "property": "core-level shift in X-ray photoemission", "of": {"line": "As 3d", "reference": "arsenic, in space group 166"}, "method": {"name": "r²SCAN without spin–orbit coupling, with a core electron taken out of one atom in a supercell of 64 atoms, and the valence electrons relaxed (ΔSCF). Our own script subtracts the reference crystal's result", "program": "VASP 6.6.1, with our DFT code and pydefect 0.10.1 for a charged supercell's images", "known_error": "In our tests on 31 lines of mostly covalent crystals with a gap and no oxygen or halogen, it missed the measured shifts by 0.3 eV on average, usually too high, and by about 0.9 in diamond, AlN and ZnS, while in ionic oxides most shifts were about 1 eV too high."}, "notes": ["The hole leaves the supercell charged. The screening part includes a correction of +0.18 eV for its periodic images, with the electrons' permittivity of 10.3 that our DFT code gives in r²SCAN.", "Counted from the valence band's top, as the known error's measurements of such crystals are too, a shift tells as much of that top as of the atom's charge. Counted from the Fermi level, as most spectra are, the line would lie higher by up to that top's real distance from the conduction band. The top is r²SCAN's, whose error differs between kinds of state, so a small shift between two crystals with unlike tops may be the functional's.", "A positive shift is a higher binding energy than the reference's. The initial-state part is from the level's depth in the ground state, and the screening part is positive where the hole is screened less well than in the reference. Satellites, vibrations and surfaces are left out.", "The level's depth is from the crystal's own cell, and the screening part from two runs of the supercell with the same settings, with the hole and without. There the hole's atom is a species of its own, and the others may have softer PAW files.", "The reference was calculated at its measured structure.", "The remaining notes are on the crystal's structure and ground state.", "The gap in r²SCAN is typically 20 to 30% too narrow, by our tests."], "caution": "Some of these results are doubtful; see the notes after them.", "values": {"binding_energy_from_the_valence_band_top_eV": 40.36, "binding_energy_shift_eV": -1.34, "initial_state_part_eV": -1.68, "screening_part_eV": 0.34, "counted_from": "the valence band's top", "reference_counted_from": "the Fermi level"}, "structure": {"cell": {"a": 5.558, "c": 11.104}, "sites": [["Ga", "8d", 0.2621, 0.25, 0.125], ["As", "4a", 0, 0, 0], ["P", "4b", 0, 0, 0.5]], "relaxed_in": "r²SCAN", "starting_structure": "a calculated one from the Alexandria database"}, "ground_state": {"method": "r²SCAN", "program": "our DFT code", "energy_above_hull_meV_per_atom": 3, "magnetic_order": "none"}, "notes_on_the_results": {"notes": ["In the supercell of the reference, arsenic, the hole raises the Fermi level by 0.2 eV, so these energies may all be too low by up to that much.", "The remaining notes are on the crystal's structure and ground state.", "An estimate puts this formula's other structure higher. It rests on a stored DFT result in our DFT code's r²SCAN+rVV10, shifted by a fit to the scale of our DFT code's r²SCAN. Only the shift depends on a structure that a learned potential relaxed."]}, "run_times": {"this_property": ["Our DFT code, r²SCAN DFPT permittivity and Born charges with their ground state (8 atoms, 147 k-points, 8×8×8 k-mesh for the density and further k-points of its own for the field's response): 41 s on 16 vCPUs (AMD EPYC).", "pydefect, image-charge correction: 2 s on 4 vCPUs (AMD EPYC).", "Its runs, timed or not, include those on its reference."]}}